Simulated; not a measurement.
{"formula": "Sr2NdCu2GaO7", "space_group": "Ima2", "property": "Bader charges", "method": {"name": "r²SCAN+U (U = 3 eV on Cu), with Bader's analysis of the density", "program": "our DFT code", "known_error": "In our tests on ten compounds of lanthanides with 4f in the core, our DFT code's charge on the lanthanide was 0.03 to 0.08 e higher than VASP's, and no other element's differed by more."}, "notes": ["Sites are numbered by element in the order of the structure's list, and are given only where an element's atoms differ by 0.05 e or more.", "A Bader charge is not an oxidation state: in a salt it's usually smaller, and in an alloy it also counts how the atoms share the space.", "Our own script averages the atoms' charges, and gives any maximum of the density on a bond between two like atoms of a non-metal or metalloid to those atoms.", "The remaining notes are on the crystal's structure and ground state.", "Nd is calculated as trivalent, with its 4f electrons held in the core, so their moment and levels are left out. Its PAW file is pslibrary's, regenerated with an added f projector that was set by agreement with VASP.", "In our tests on ten oxides and oxychlorides of divalent Cu, the gap in r²SCAN with a U missed measured ones by 0.4 eV on average, and was from 1.0 too narrow to 0.4 too wide.", "r²SCAN+U can choose the wrong magnetic order, or give one to a crystal that really has none."], "values": {"mean_charges_e": {"Sr": 1.61, "Nd": 2.19, "Cu": 1.1, "Ga": 1.85, "O": -1.35}, "charges_of_unlike_sites_e": {"O1": -1.41, "O2": -1.31, "O3": -1.31, "O4": -1.41}, "mean_basin_volumes_Å3": {"Sr": 16.4, "Nd": 15.3, "Cu": 9.9, "Ga": 9.6, "O": 13.7}}, "structure": {"cell": {"a": 22.952, "b": 5.552, "c": 5.443}, "sites": [["Sr", "8c", 0.1522, 0.0177, 0], ["Nd", "4a", 0, 0, 0.0037], ["Cu", "8c", 0.0769, 0.501, 0.004], ["Ga", "4b", 0.25, 0.5709, 0.9649], ["O", "4b", 0.25, 0.6248, 0.6206], ["O", "8c", 0.0659, 0.2479, 0.2525], ["O", "8c", 0.0685, 0.7506, 0.7549], ["O", "8c", 0.1773, 0.0475, 0.5293]], "relaxed_in": "r²SCAN+U (U = 3 eV on Cu)", "starting_structure": "a calculated one from the Materials Project"}, "ground_state": {"method": "r²SCAN+U", "program": "our DFT code", "energy_above_hull_meV_per_atom": 0, "magnetic_order_without_4f_moments": "antiferromagnetic"}, "run_times": {"this_property": ["Our DFT code, r²SCAN+U single point with Bader charges (26 atoms, 147 k-points, spin-polarised): 1.7 min on 16 vCPUs (AMD EPYC)."]}}